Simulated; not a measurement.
{"material": "amorphous SiZnO₃ on 4H-SiC", "family": "amorphous insulators on GaN and silicon carbide", "design": {"channel": "4H-SiC", "host": "Si", "guest": "Zn", "share": 0.5, "nitrogen": 0}, "what": "one periodic stack of amorphous SiZnO₃ and 4H-SiC(0001), with two interfaces", "formula": "Zn23C120H24O81Si143", "method": "Quenched from the melt with the learned potential PET-MAD, and partly relaxed in r²SCAN with the channel's inner planes held. The barriers use this stack's line-up, HSE06 edges for the channel, and dielectric-dependent PBE0 edges for the vibrating glass. The channel is two mirrored halves, whose backs are capped with hydrogen and face each other across a gap.", "check_against_measurements": {"summary": "Barriers for holes were compared with 18 photoemission values from three groups, mostly of simple oxides on GaN. A change of insulator within one group's values was 0.63 eV off, against 1.03 eV for predicting no change, but among the metal oxides alone it was hardly better than predicting no change. Barriers for electrons failed the same check (1.6 eV off, no better than no change), and oxynitrides, the interface's own dipole and the other properties are unchecked.", "properties": {"barrier for holes": {"bar": "missed, with an error in a change of 0.63 eV, where 0.5 was allowed and predicting no change gives 1.03", "least_change_taken_as_resolved": "0.65 eV"}}, "failed": {"barrier for electrons": "an error in a change of 1.63 eV, against a bar of 0.50 and 1.60 for predicting no change"}}, "known_limit": "Against 12 measured cases on GaN and SiC, ten of this method's conduction edges were within about 0.8 eV, as often high as low. MgO's was about 3 eV too low, and that of an oxide of Al and Ti 1.5 eV too high. So a change in the barrier for electrons between insulators was no better than predicting none.", "caveats": ["By our own rule, a cell is partly crystallised if its cations' strongest Bragg peak is over half a perfect crystal's. Glassy ones have 0.15 to 0.4 of it, and some lie between.", "The hybrid's gaps of these glasses can miss those of real films by about 2 eV either way. Silica's is 9.9 eV against a measured 8.9 (Afanas'ev and Stesmans, 2000), and MgO's barriers on GaN are 2.3 eV for holes and 0.1 for electrons, against a measured 1.2 and 2.8 (Supardan and colleagues, 2019)."], "against_photoemission": "This very pair wasn't compared. In the check's SiO₂ on 4H-SiC, the insulator's conduction edge over the channel's valence edge is 0.13 eV above one group's measured value, and the barrier for holes is 0.88 eV above one group's measured value. This design may miss by another amount.", "quench_ps": 13.8, "partly_crystallised": false, "strongest_bragg_peak_of_the_cations": 0.218, "barriers_ev": {"electrons": 0.165, "holes": 3.102}, "r2scan_gap_at_one_k_point_ev": 2.121, "largest_force_left_ev_angstrom": 0.122, "structure_from_learned_potential": {"lattice_angstrom": [[9.228, 5.328, 0.0], [-9.228, 5.328, 0.0], [0.0, 0.0, 48.571]], "sites_fractional": [["Si", 0.9946, 0.5017, 0.5631], ["Si", 0.1663, 0.8377, 0.5657], ["Si", 0.9912, 0.9946, 0.5626], ["Si", 0.164, 0.3381, 0.5644], ["Si", 0.3326, 0.6682, 0.5633], ["Si", 0.3303, 0.1691, 0.5653], ["Si", 0.4936, 0.5004, 0.5674], ["Si", 0.6636, 0.8335, 0.5617], ["Si", 0.498, 0.9984, 0.564], ["Si", 0.6639, 0.3344, 0.5635], ["Si", 0.8295, 0.6644, 0.5631], ["Si", 0.8374, 0.1675, 0.564], ["C", 0.165, 0.6691, 0.5524], ["C", 0.3324, 0.0017, 0.552], ["C", 0.1609, 0.1672, 0.5523], ["C", 0.3306, 0.5007, 0.5516], ["C", 0.4965, 0.8333, 0.5496], ["C", 0.4972, 0.3357, 0.5521], ["C", 0.6627, 0.6649, 0.5517], ["C", 0.8297, 0.0002, 0.5497], ["C", 0.6665, 0.1663, 0.5525], ["C", 0.8298, 0.4993, 0.5495], ["C", 0.9991, 0.8317, 0.5511], ["C", 0.9987, 0.3366, 0.5509], ["Si", 0.1665, 0.6674, 0.5127], ["Si", 0.3331, 0.0002, 0.5128], ["Si", 0.1658, 0.1671, 0.5128], ["Si", 0.3332, 0.4999, 0.5126], ["Si", 0.4991, 0.8332, 0.5116], ["Si", 0.4995, 0.3343, 0.513], ["Si", 0.6654, 0.6654, 0.5126], ["Si", 0.8327, 0.0002, 0.5116], ["Si", 0.6666, 0.1664, 0.5128], ["Si", 0.8325, 0.4997, 0.5117], ["Si", 0.0003, 0.8328, 0.5123], ["Si", 0.9998, 0.3339, 0.5122], ["C", 0.1667, 0.5, 0.4995], ["C", 0.3333, 0.8333, 0.4995], ["C", 0.1667, 1.0, 0.4995], ["C", 0.3333, 0.3333, 0.4995], ["C", 0.5, 0.6667, 0.4995], ["C", 0.5, 0.1667, 0.4995], ["C", 0.6667, 0.5, 0.4995], ["C", 0.8333, 0.8333, 0.4995], ["C", 0.6667, 1.0, 0.4995], ["C", 0.8333, 0.3333, 0.4995], ["C", 0.0, 0.6667, 0.4995], ["C", 0.0, 0.1667, 0.4995], ["Si", 0.1667, 0.5, 0.4605], ["Si", 0.3333, 0.8333, 0.4605], ["Si", 0.1667, 1.0, 0.4605], ["Si", 0.3333, 0.3333, 0.4605], ["Si", 0.5, 0.6667, 0.4605], ["Si", 0.5, 0.1667, 0.4605], ["Si", 0.6667, 0.5, 0.4605], ["Si", 0.8333, 0.8333, 0.4605], ["Si", 0.6667, 1.0, 0.4605], ["Si", 0.8333, 0.3333, 0.4605], ["Si", 0.0, 0.6667, 0.4605], ["Si", 0.0, 0.1667, 0.4605], ["C", 0.1667, 0.6667, 0.4475], ["C", 0.3333, 0.0, 0.4475], ["C", 0.1667, 0.1667, 0.4475], ["C", 0.3333, 0.5, 0.4475], ["C", 0.5, 0.8333, 0.4475], ["C", 0.5, 0.3333, 0.4475], ["C", 0.6667, 0.6667, 0.4475], ["C", 0.8333, 0.0, 0.4475], ["C", 0.6667, 0.1667, 0.4475], ["C", 0.8333, 0.5, 0.4475], ["C", 0.0, 0.8333, 0.4475], ["C", 0.0, 0.3333, 0.4475], ["Si", 0.1667, 0.6667, 0.4087], ["Si", 0.3333, 0.0, 0.4087], ["Si", 0.1667, 0.1667, 0.4087], ["Si", 0.3333, 0.5, 0.4087], ["Si", 0.5, 0.8333, 0.4087], ["Si", 0.5, 0.3333, 0.4087], ["Si", 0.6667, 0.6667, 0.4087], ["Si", 0.8333, 0.0, 0.4087], ["Si", 0.6667, 0.1667, 0.4087], ["Si", 0.8333, 0.5, 0.4087], ["Si", 0.0, 0.8333, 0.4087], ["Si", 0.0, 0.3333, 0.4087], ["C", 1.0, 0.5, 0.3958], ["C", 0.1667, 0.8333, 0.3958], ["C", 0.0, 0.0, 0.3958], ["C", 0.1667, 0.3333, 0.3958], ["C", 0.3333, 0.6667, 0.3958], ["C", 0.3333, 0.1667, 0.3958], ["C", 0.5, 0.5, 0.3958], ["C", 0.6667, 0.8333, 0.3958], ["C", 0.5, 1.0, 0.3958], ["C", 0.6667, 0.3333, 0.3958], ["C", 0.8333, 0.6667, 0.3958], ["C", 0.8333, 0.1667, 0.3958], ["Si", 1.0, 0.5, 0.3569], ["Si", 0.1667, 0.8333, 0.3569], ["Si", 0.0, 0.0, 0.3569], ["Si", 0.1667, 0.3333, 0.3569], ["Si", 0.3333, 0.6667, 0.3569], ["Si", 0.3333, 0.1667, 0.3569], ["Si", 0.5, 0.5, 0.3569], ["Si", 0.6667, 0.8333, 0.3569], ["Si", 0.5, 1.0, 0.3569], ["Si", 0.6667, 0.3333, 0.3569], ["Si", 0.8333, 0.6667, 0.3569], ["Si", 0.8333, 0.1667, 0.3569], ["C", 0.1667, 0.6667, 0.3439], ["C", 0.3333, 0.0, 0.3439], ["C", 0.1667, 0.1667, 0.3439], ["C", 0.3333, 0.5, 0.3439], ["C", 0.5, 0.8333, 0.3439], ["C", 0.5, 0.3333, 0.3439], ["C", 0.6667, 0.6667, 0.3439], ["C", 0.8333, 0.0, 0.3439], ["C", 0.6667, 0.1667, 0.3439], ["C", 0.8333, 0.5, 0.3439], ["C", 0.0, 0.8333, 0.3439], ["C", 0.0, 0.3333, 0.3439], ["H", 0.1667, 0.6667, 0.3218], ["H", 0.3333, 0.0, 0.3218], ["H", 0.1667, 0.1667, 0.3218], ["H", 0.3333, 0.5, 0.3218], ["H", 0.5, 0.8333, 0.3218], ["H", 0.5, 0.3333, 0.3218], ["H", 0.6667, 0.6667, 0.3218], ["H", 0.8333, 0.0, 0.3218], ["H", 0.6667, 0.1667, 0.3218], ["H", 0.8333, 0.5, 0.3218], ["H", 0.0, 0.8333, 0.3218], ["H", 0.0, 0.3333, 0.3218], ["Si", 0.001, 0.505, 0.9974], ["Si", 0.1665, 0.8383, 0.0006], ["Si", 0.0041, 0.0025, 0.9978], ["Si", 0.1752, 0.3381, 0.9983], ["Si", 0.336, 0.6744, 0.0015], ["Si", 0.3343, 0.1658, 0.9995], ["Si", 0.503, 0.5072, 0.0013], ["Si", 0.6677, 0.8349, 0.0015], ["Si", 0.5011, 0.0015, 0.0022], ["Si", 0.6688, 0.3366, 0.9998], ["Si", 0.8354, 0.6703, 0.9985], ["Si", 0.833, 0.1668, 0.9979], ["C", 0.1663, 0.6686, 0.0125], ["C", 0.3351, 0.0024, 0.0138], ["C", 0.1692, 0.1701, 0.0119], ["C", 0.3338, 0.5045, 0.013], ["C", 0.5019, 0.8359, 0.0149], ["C", 0.5007, 0.3361, 0.0123], ["C", 0.6697, 0.6698, 0.0134], ["C", 0.8367, 0.0029, 0.0119], ["C", 0.6693, 0.1695, 0.0127], ["C", 0.8357, 0.5023, 0.0123], ["C", 0.9998, 0.8371, 0.0128], ["C", 0.0036, 0.3362, 0.0099], ["Si", 0.1659, 0.6665, 0.0516], ["Si", 0.3334, 0.0005, 0.0522], ["Si", 0.1667, 0.1671, 0.0512], ["Si", 0.3327, 0.5003, 0.052], ["Si", 0.5001, 0.8336, 0.0528], ["Si", 0.5001, 0.3336, 0.0515], ["Si", 0.6677, 0.6672, 0.052], ["Si", 0.8345, 0.0008, 0.0512], ["Si", 0.6677, 0.1674, 0.0517], ["Si", 0.8342, 0.5006, 0.0513], ["Si", 0.9995, 0.8342, 0.0514], ["Si", 0.0007, 0.3338, 0.0506], ["C", 0.1667, 0.5, 0.0647], ["C", 0.3333, 0.8333, 0.0647], ["C", 0.1667, 1.0, 0.0647], ["C", 0.3333, 0.3333, 0.0647], ["C", 0.5, 0.6667, 0.0647], ["C", 0.5, 0.1667, 0.0647], ["C", 0.6667, 0.5, 0.0647], ["C", 0.8333, 0.8333, 0.0647], ["C", 0.6667, 1.0, 0.0647], ["C", 0.8333, 0.3333, 0.0647], ["C", 0.0, 0.6667, 0.0647], ["C", 0.0, 0.1667, 0.0647], ["Si", 0.1667, 0.5, 0.1037], ["Si", 0.3333, 0.8333, 0.1037], ["Si", 0.1667, 1.0, 0.1037], ["Si", 0.3333, 0.3333, 0.1037], ["Si", 0.5, 0.6667, 0.1037], ["Si", 0.5, 0.1667, 0.1037], ["Si", 0.6667, 0.5, 0.1037], ["Si", 0.8333, 0.8333, 0.1037], ["Si", 0.6667, 1.0, 0.1037], ["Si", 0.8333, 0.3333, 0.1037], ["Si", 0.0, 0.6667, 0.1037], ["Si", 0.0, 0.1667, 0.1037], ["C", 0.1667, 0.6667, 0.1167], ["C", 0.3333, 0.0, 0.1167], ["C", 0.1667, 0.1667, 0.1167], ["C", 0.3333, 0.5, 0.1167], ["C", 0.5, 0.8333, 0.1167], ["C", 0.5, 0.3333, 0.1167], ["C", 0.6667, 0.6667, 0.1167], ["C", 0.8333, 0.0, 0.1167], ["C", 0.6667, 0.1667, 0.1167], ["C", 0.8333, 0.5, 0.1167], ["C", 0.0, 0.8333, 0.1167], ["C", 0.0, 0.3333, 0.1167], ["Si", 0.1667, 0.6667, 0.1555], ["Si", 0.3333, 0.0, 0.1555], ["Si", 0.1667, 0.1667, 0.1555], ["Si", 0.3333, 0.5, 0.1555], ["Si", 0.5, 0.8333, 0.1555], ["Si", 0.5, 0.3333, 0.1555], ["Si", 0.6667, 0.6667, 0.1555], ["Si", 0.8333, 0.0, 0.1555], ["Si", 0.6667, 0.1667, 0.1555], ["Si", 0.8333, 0.5, 0.1555], ["Si", 0.0, 0.8333, 0.1555], ["Si", 0.0, 0.3333, 0.1555], ["C", 1.0, 0.5, 0.1684], ["C", 0.1667, 0.8333, 0.1684], ["C", 0.0, 0.0, 0.1684], ["C", 0.1667, 0.3333, 0.1684], ["C", 0.3333, 0.6667, 0.1684], ["C", 0.3333, 0.1667, 0.1684], ["C", 0.5, 0.5, 0.1684], ["C", 0.6667, 0.8333, 0.1684], ["C", 0.5, 1.0, 0.1684], ["C", 0.6667, 0.3333, 0.1684], ["C", 0.8333, 0.6667, 0.1684], ["C", 0.8333, 0.1667, 0.1684], ["Si", 1.0, 0.5, 0.2074], ["Si", 0.1667, 0.8333, 0.2074], ["Si", 0.0, 0.0, 0.2074], ["Si", 0.1667, 0.3333, 0.2074], ["Si", 0.3333, 0.6667, 0.2074], ["Si", 0.3333, 0.1667, 0.2074], ["Si", 0.5, 0.5, 0.2074], ["Si", 0.6667, 0.8333, 0.2074], ["Si", 0.5, 1.0, 0.2074], ["Si", 0.6667, 0.3333, 0.2074], ["Si", 0.8333, 0.6667, 0.2074], ["Si", 0.8333, 0.1667, 0.2074], ["C", 0.1667, 0.6667, 0.2203], ["C", 0.3333, 0.0, 0.2203], ["C", 0.1667, 0.1667, 0.2203], ["C", 0.3333, 0.5, 0.2203], ["C", 0.5, 0.8333, 0.2203], ["C", 0.5, 0.3333, 0.2203], ["C", 0.6667, 0.6667, 0.2203], ["C", 0.8333, 0.0, 0.2203], ["C", 0.6667, 0.1667, 0.2203], ["C", 0.8333, 0.5, 0.2203], ["C", 0.0, 0.8333, 0.2203], ["C", 0.0, 0.3333, 0.2203], ["H", 0.1667, 0.6667, 0.2424], ["H", 0.3333, 0.0, 0.2424], ["H", 0.1667, 0.1667, 0.2424], ["H", 0.3333, 0.5, 0.2424], ["H", 0.5, 0.8333, 0.2424], ["H", 0.5, 0.3333, 0.2424], ["H", 0.6667, 0.6667, 0.2424], ["H", 0.8333, 0.0, 0.2424], ["H", 0.6667, 0.1667, 0.2424], ["H", 0.8333, 0.5, 0.2424], ["H", 0.0, 0.8333, 0.2424], ["H", 0.0, 0.3333, 0.2424], ["Si", 0.4036, 0.5835, 0.8918], ["Si", 0.2025, 0.3235, 0.8521], ["O", 0.6584, 0.8359, 0.8248], ["O", 0.2423, 0.5466, 0.6587], ["O", 0.9786, 0.0909, 0.7474], ["O", 0.6466, 0.9493, 0.6845], ["O", 0.644, 0.9488, 0.7798], ["O", 0.3679, 0.7693, 0.6919], ["O", 0.5161, 0.3406, 0.7635], ["O", 0.7101, 0.4543, 0.9098], ["Si", 0.3625, 0.4451, 0.946], ["Zn", 0.6669, 0.2716, 0.887], ["O", 0.4666, 0.0515, 0.6975], ["Zn", 0.705, 0.0988, 0.9316], ["O", 0.0954, 0.7382, 0.7444], ["O", 0.843, 0.6551, 0.6967], ["Zn", 0.4034, 0.9203, 0.9007], ["O", 0.219, 0.8209, 0.9166], ["O", 0.8249, 0.641, 0.5966], ["O", 0.5455, 0.8809, 0.9233], ["O", 0.8006, 0.9377, 0.6427], ["Si", 0.5998, 0.0297, 0.7564], ["O", 0.7781, 0.2187, 0.8672], ["O", 0.5293, 0.9, 0.7333], ["O", 0.7414, 0.1708, 0.7447], ["O", 0.9701, 0.3317, 0.6416], ["O", 0.3618, 0.3628, 0.6575], ["Zn", 0.622, 0.8446, 0.865], ["O", 0.4748, 0.6692, 0.784], ["O", 0.6466, 0.8348, 0.595], ["O", 0.6839, 0.7168, 0.7266], ["Si", 0.0899, 0.5832, 0.7433], ["O", 0.354, 0.6877, 0.5976], ["O", 0.3616, 0.5195, 0.7027], ["O", 0.8188, 0.9927, 0.8642], ["O", 0.3477, 0.5535, 0.924], ["O", 0.6685, 0.3325, 0.9661], ["Si", 0.3252, 0.1447, 0.8781], ["O", 0.2958, 0.2495, 0.7091], ["O", 0.1685, 0.8449, 0.5997], ["Zn", 0.2869, 0.0205, 0.6883], ["Zn", 0.9797, 0.134, 0.9432], ["O", 0.5586, 0.5816, 0.8911], ["O", 0.5164, 0.8063, 0.6407], ["O", 0.6506, 0.7041, 0.6717], ["O", 0.4838, 0.0735, 0.7669], ["Zn", 0.1908, 0.9747, 0.9374], ["O", 0.2421, 0.1872, 0.853], ["O", 0.9436, 0.2672, 0.7828], ["Si", 0.0374, 0.1893, 0.7745], ["O", 0.4747, 0.501, 0.6002], ["O", 0.0939, 0.9576, 0.6977], ["O", 0.4994, 0.9732, 0.5979], ["Zn", 0.3731, 0.9847, 0.8288], ["O", 0.2847, 0.0168, 0.6466], ["O", 0.2042, 0.318, 0.768], ["Zn", 0.2723, 0.5011, 0.7906], ["O", 0.4918, 0.5228, 0.968], ["Zn", 0.0859, 0.1012, 0.7178], ["Si", 0.5543, 0.4356, 0.9023], ["Si", 0.3929, 0.3942, 0.6902], ["O", 0.0185, 0.0115, 0.9641], ["O", 0.2347, 0.1021, 0.9057], ["Si", 0.6561, 0.8498, 0.6607], ["O", 0.1887, 0.9132, 0.8082], ["O", 0.2422, 0.3956, 0.8229], ["O", 0.2067, 0.3505, 0.963], ["Si", 0.8815, 0.1587, 0.8768], ["Zn", 0.1572, 0.6855, 0.9447], ["O", 0.9725, 0.504, 0.5969], ["Zn", 0.8617, 0.9947, 0.8248], ["Zn", 0.3485, 0.3035, 0.7479], ["O", 0.3707, 0.0277, 0.8672], ["O", 0.4334, 0.7315, 0.8773], ["Zn", 0.2125, 0.7874, 0.7859], ["O", 0.1222, 0.7288, 0.6505], ["O", 0.8713, 0.1695, 0.5971], ["Si", 0.0083, 0.2557, 0.6185], ["Si", 0.2721, 0.5955, 0.6908], ["O", 0.8319, 0.1612, 0.9642], ["O", 0.1653, 0.8424, 0.9677], ["Zn", 0.3223, 0.2066, 0.634], ["Si", 0.5013, 0.9249, 0.7005], ["Si", 0.1606, 0.8704, 0.6325], ["O", 0.6431, 0.8321, 0.968], ["O", 0.0281, 0.092, 0.802], ["Si", 0.5395, 0.8196, 0.8021], ["O", 0.0336, 0.2471, 0.8605], ["O", 0.1543, 0.3563, 0.5987], ["Si", 0.5053, 0.831, 0.6085], ["O", 0.5042, 0.9853, 0.9682], ["O", 0.5586, 0.1319, 0.9154], ["Zn", 0.8113, 0.5076, 0.9463], ["O", 0.7135, 0.3022, 0.7873], ["O", 0.5633, 0.4604, 0.6974], ["O", 0.8342, 0.5059, 0.642], ["O", 0.3313, 0.1532, 0.9661], ["Zn", 0.4958, 0.2012, 0.945], ["O", 0.8915, 0.1528, 0.9103], ["O", 0.9262, 0.4507, 0.7486], ["O", 0.4075, 0.8382, 0.8125], ["Zn", 0.9164, 0.6829, 0.661], ["Si", 0.6809, 0.6327, 0.6995], ["Zn", 0.0005, 0.7885, 0.7192], ["Si", 0.9472, 0.9744, 0.6274], ["Zn", 0.5588, 0.7276, 0.7495], ["O", 0.684, 0.3519, 0.5972], ["Si", 0.8334, 0.3043, 0.7663], ["O", 0.4333, 0.3674, 0.927], ["O", 0.002, 0.5186, 0.9633], ["O", 0.2884, 0.4371, 0.8765], ["Zn", 0.0601, 0.5299, 0.6439], ["Zn", 0.2186, 0.1048, 0.8126], ["O", 0.0589, 0.1452, 0.6325], ["Si", 0.5359, 0.2323, 0.7832], ["O", 0.4878, 0.3027, 0.8794], ["O", 0.1385, 0.5524, 0.7127], ["O", 0.0042, 0.8696, 0.6392], ["O", 0.1957, 0.6081, 0.7697], ["Si", 0.822, 0.4971, 0.6097], ["O", 0.8286, 0.6671, 0.9657], ["O", 0.9508, 0.9568, 0.5948], ["O", 0.3224, 0.1657, 0.5976], ["Si", 0.5077, 0.8422, 0.955], ["O", 0.4396, 0.1861, 0.811], ["O", 0.3534, 0.7022, 0.9669], ["Zn", 0.3515, 0.504, 0.6292]]}, "structure_after_r2scan": {"lattice_angstrom": [[9.228, 5.328, 0.0], [-9.228, 5.328, 0.0], [0.0, 0.0, 48.571]], "sites_fractional": [["Si", 0.9953, 0.5004, 0.5632], ["Si", 0.1673, 0.8358, 0.5653], ["Si", 0.992, 0.9931, 0.563], ["Si", 0.1635, 0.3355, 0.5647], ["Si", 0.333, 0.6666, 0.5636], ["Si", 0.3305, 0.1664, 0.5652], ["Si", 0.4938, 0.4976, 0.5674], ["Si", 0.6645, 0.8321, 0.562], ["Si", 0.4984, 0.9968, 0.5643], ["Si", 0.6645, 0.3333, 0.5639], ["Si", 0.8302, 0.6638, 0.5633], ["Si", 0.8369, 0.1657, 0.5643], ["C", 0.1656, 0.6673, 0.5525], ["C", 0.3332, 0.0002, 0.552], ["C", 0.1615, 0.1657, 0.5525], ["C", 0.3306, 0.4989, 0.552], ["C", 0.4972, 0.832, 0.5499], ["C", 0.4976, 0.3335, 0.5523], ["C", 0.663, 0.6637, 0.5519], ["C", 0.8304, 0.9989, 0.5501], ["C", 0.6667, 0.1652, 0.5529], ["C", 0.8302, 0.4984, 0.5498], ["C", 0.9998, 0.8307, 0.5513], ["C", 0.9987, 0.3349, 0.5512], ["Si", 0.1666, 0.667, 0.5127], ["Si", 0.3333, 0.9999, 0.5128], ["Si", 0.1657, 0.1667, 0.5129], ["Si", 0.333, 0.4996, 0.5128], ["Si", 0.4991, 0.833, 0.5118], ["Si", 0.4997, 0.3339, 0.5131], ["Si", 0.6655, 0.6651, 0.5127], ["Si", 0.8328, 1.0, 0.5118], ["Si", 0.6666, 0.1662, 0.5129], ["Si", 0.8326, 0.4996, 0.5118], ["Si", 0.0003, 0.8326, 0.5124], ["Si", 0.9998, 0.3336, 0.5123], ["C", 0.1667, 0.5, 0.4995], ["C", 0.3333, 0.8333, 0.4995], ["C", 0.1667, 1.0, 0.4995], ["C", 0.3333, 0.3333, 0.4995], ["C", 0.5, 0.6667, 0.4995], ["C", 0.5, 0.1667, 0.4995], ["C", 0.6667, 0.5, 0.4995], ["C", 0.8333, 0.8333, 0.4995], ["C", 0.6667, 1.0, 0.4995], ["C", 0.8333, 0.3333, 0.4995], ["C", 0.0, 0.6667, 0.4995], ["C", 0.0, 0.1667, 0.4995], ["Si", 0.1667, 0.5, 0.4605], ["Si", 0.3333, 0.8333, 0.4605], ["Si", 0.1667, 1.0, 0.4605], ["Si", 0.3333, 0.3333, 0.4605], ["Si", 0.5, 0.6667, 0.4605], ["Si", 0.5, 0.1667, 0.4605], ["Si", 0.6667, 0.5, 0.4605], ["Si", 0.8333, 0.8333, 0.4605], ["Si", 0.6667, 1.0, 0.4605], ["Si", 0.8333, 0.3333, 0.4605], ["Si", 0.0, 0.6667, 0.4605], ["Si", 0.0, 0.1667, 0.4605], ["C", 0.1667, 0.6667, 0.4475], ["C", 0.3333, 0.0, 0.4475], ["C", 0.1667, 0.1667, 0.4475], ["C", 0.3333, 0.5, 0.4475], ["C", 0.5, 0.8333, 0.4475], ["C", 0.5, 0.3333, 0.4475], ["C", 0.6667, 0.6667, 0.4475], ["C", 0.8333, 0.0, 0.4475], ["C", 0.6667, 0.1667, 0.4475], ["C", 0.8333, 0.5, 0.4475], ["C", 0.0, 0.8333, 0.4475], ["C", 0.0, 0.3333, 0.4475], ["Si", 0.1667, 0.6667, 0.4087], ["Si", 0.3333, 0.0, 0.4087], ["Si", 0.1667, 0.1667, 0.4087], ["Si", 0.3333, 0.5, 0.4087], ["Si", 0.5, 0.8333, 0.4087], ["Si", 0.5, 0.3333, 0.4087], ["Si", 0.6667, 0.6667, 0.4087], ["Si", 0.8333, 0.0, 0.4087], ["Si", 0.6667, 0.1667, 0.4087], ["Si", 0.8333, 0.5, 0.4087], ["Si", 0.0, 0.8333, 0.4087], ["Si", 0.0, 0.3333, 0.4087], ["C", 1.0, 0.5, 0.3958], ["C", 0.1667, 0.8333, 0.3958], ["C", 0.0, 0.0, 0.3958], ["C", 0.1667, 0.3333, 0.3958], ["C", 0.3333, 0.6667, 0.3958], ["C", 0.3333, 0.1667, 0.3958], ["C", 0.5, 0.5, 0.3958], ["C", 0.6667, 0.8333, 0.3958], ["C", 0.5, 1.0, 0.3958], ["C", 0.6667, 0.3333, 0.3958], ["C", 0.8333, 0.6667, 0.3958], ["C", 0.8333, 0.1667, 0.3958], ["Si", 1.0, 0.5, 0.3569], ["Si", 0.1667, 0.8333, 0.3569], ["Si", 0.0, 0.0, 0.3569], ["Si", 0.1667, 0.3333, 0.3569], ["Si", 0.3333, 0.6667, 0.3569], ["Si", 0.3333, 0.1667, 0.3569], ["Si", 0.5, 0.5, 0.3569], ["Si", 0.6667, 0.8333, 0.3569], ["Si", 0.5, 1.0, 0.3569], ["Si", 0.6667, 0.3333, 0.3569], ["Si", 0.8333, 0.6667, 0.3569], ["Si", 0.8333, 0.1667, 0.3569], ["C", 0.1667, 0.6667, 0.3439], ["C", 0.3333, 0.0, 0.3439], ["C", 0.1667, 0.1667, 0.3439], ["C", 0.3333, 0.5, 0.3439], ["C", 0.5, 0.8333, 0.3439], ["C", 0.5, 0.3333, 0.3439], ["C", 0.6667, 0.6667, 0.3439], ["C", 0.8333, 0.0, 0.3439], ["C", 0.6667, 0.1667, 0.3439], ["C", 0.8333, 0.5, 0.3439], ["C", 0.0, 0.8333, 0.3439], ["C", 0.0, 0.3333, 0.3439], ["H", 0.1667, 0.6667, 0.3218], ["H", 0.3333, 0.0, 0.3218], ["H", 0.1667, 0.1667, 0.3218], ["H", 0.3333, 0.5, 0.3218], ["H", 0.5, 0.8333, 0.3218], ["H", 0.5, 0.3333, 0.3218], ["H", 0.6667, 0.6667, 0.3218], ["H", 0.8333, 0.0, 0.3218], ["H", 0.6667, 0.1667, 0.3218], ["H", 0.8333, 0.5, 0.3218], ["H", 0.0, 0.8333, 0.3218], ["H", 0.0, 0.3333, 0.3218], ["Si", 0.0009, 0.5027, 0.9978], ["Si", 0.1666, 0.836, 0.0008], ["Si", 0.004, 0.0002, 0.9982], ["Si", 0.1752, 0.3355, 0.9987], ["Si", 0.3359, 0.6718, 0.0017], ["Si", 0.3342, 0.1637, 0.9997], ["Si", 0.5029, 0.5046, 0.0014], ["Si", 0.6679, 0.8332, 0.0016], ["Si", 0.5011, 0.9991, 0.0023], ["Si", 0.6685, 0.3344, 0.0001], ["Si", 0.8352, 0.668, 0.9986], ["Si", 0.8336, 0.1654, 0.9984], ["C", 0.1667, 0.6668, 0.0126], ["C", 0.3354, 0.0004, 0.0138], ["C", 0.1692, 0.1681, 0.0121], ["C", 0.3339, 0.5026, 0.013], ["C", 0.5018, 0.8339, 0.0149], ["C", 0.5007, 0.3344, 0.0125], ["C", 0.6696, 0.6681, 0.0133], ["C", 0.8366, 0.0011, 0.012], ["C", 0.669, 0.1674, 0.0127], ["C", 0.8356, 0.5005, 0.0124], ["C", 0.9999, 0.8349, 0.0129], ["C", 0.0041, 0.3345, 0.0101], ["Si", 0.166, 0.6661, 0.0516], ["Si", 0.3335, 0.0001, 0.0521], ["Si", 0.1668, 0.1667, 0.0513], ["Si", 0.3327, 0.5, 0.052], ["Si", 0.5, 0.8332, 0.0528], ["Si", 0.5, 0.3333, 0.0516], ["Si", 0.6677, 0.6669, 0.0519], ["Si", 0.8344, 0.0002, 0.0513], ["Si", 0.6675, 0.1669, 0.0517], ["Si", 0.8341, 0.5003, 0.0513], ["Si", 0.9994, 0.8337, 0.0515], ["Si", 0.0009, 0.3335, 0.0507], ["C", 0.1667, 0.5, 0.0647], ["C", 0.3333, 0.8333, 0.0647], ["C", 0.1667, 1.0, 0.0647], ["C", 0.3333, 0.3333, 0.0647], ["C", 0.5, 0.6667, 0.0647], ["C", 0.5, 0.1667, 0.0647], ["C", 0.6667, 0.5, 0.0647], ["C", 0.8333, 0.8333, 0.0647], ["C", 0.6667, 1.0, 0.0647], ["C", 0.8333, 0.3333, 0.0647], ["C", 0.0, 0.6667, 0.0647], ["C", 0.0, 0.1667, 0.0647], ["Si", 0.1667, 0.5, 0.1037], ["Si", 0.3333, 0.8333, 0.1037], ["Si", 0.1667, 1.0, 0.1037], ["Si", 0.3333, 0.3333, 0.1037], ["Si", 0.5, 0.6667, 0.1037], ["Si", 0.5, 0.1667, 0.1037], ["Si", 0.6667, 0.5, 0.1037], ["Si", 0.8333, 0.8333, 0.1037], ["Si", 0.6667, 1.0, 0.1037], ["Si", 0.8333, 0.3333, 0.1037], ["Si", 0.0, 0.6667, 0.1037], ["Si", 0.0, 0.1667, 0.1037], ["C", 0.1667, 0.6667, 0.1167], ["C", 0.3333, 0.0, 0.1167], ["C", 0.1667, 0.1667, 0.1167], ["C", 0.3333, 0.5, 0.1167], ["C", 0.5, 0.8333, 0.1167], ["C", 0.5, 0.3333, 0.1167], ["C", 0.6667, 0.6667, 0.1167], ["C", 0.8333, 0.0, 0.1167], ["C", 0.6667, 0.1667, 0.1167], ["C", 0.8333, 0.5, 0.1167], ["C", 0.0, 0.8333, 0.1167], ["C", 0.0, 0.3333, 0.1167], ["Si", 0.1667, 0.6667, 0.1555], ["Si", 0.3333, 0.0, 0.1555], ["Si", 0.1667, 0.1667, 0.1555], ["Si", 0.3333, 0.5, 0.1555], ["Si", 0.5, 0.8333, 0.1555], ["Si", 0.5, 0.3333, 0.1555], ["Si", 0.6667, 0.6667, 0.1555], ["Si", 0.8333, 0.0, 0.1555], ["Si", 0.6667, 0.1667, 0.1555], ["Si", 0.8333, 0.5, 0.1555], ["Si", 0.0, 0.8333, 0.1555], ["Si", 0.0, 0.3333, 0.1555], ["C", 1.0, 0.5, 0.1684], ["C", 0.1667, 0.8333, 0.1684], ["C", 0.0, 0.0, 0.1684], ["C", 0.1667, 0.3333, 0.1684], ["C", 0.3333, 0.6667, 0.1684], ["C", 0.3333, 0.1667, 0.1684], ["C", 0.5, 0.5, 0.1684], ["C", 0.6667, 0.8333, 0.1684], ["C", 0.5, 1.0, 0.1684], ["C", 0.6667, 0.3333, 0.1684], ["C", 0.8333, 0.6667, 0.1684], ["C", 0.8333, 0.1667, 0.1684], ["Si", 1.0, 0.5, 0.2074], ["Si", 0.1667, 0.8333, 0.2074], ["Si", 0.0, 0.0, 0.2074], ["Si", 0.1667, 0.3333, 0.2074], ["Si", 0.3333, 0.6667, 0.2074], ["Si", 0.3333, 0.1667, 0.2074], ["Si", 0.5, 0.5, 0.2074], ["Si", 0.6667, 0.8333, 0.2074], ["Si", 0.5, 1.0, 0.2074], ["Si", 0.6667, 0.3333, 0.2074], ["Si", 0.8333, 0.6667, 0.2074], ["Si", 0.8333, 0.1667, 0.2074], ["C", 0.1667, 0.6667, 0.2203], ["C", 0.3333, 0.0, 0.2203], ["C", 0.1667, 0.1667, 0.2203], ["C", 0.3333, 0.5, 0.2203], ["C", 0.5, 0.8333, 0.2203], ["C", 0.5, 0.3333, 0.2203], ["C", 0.6667, 0.6667, 0.2203], ["C", 0.8333, 0.0, 0.2203], ["C", 0.6667, 0.1667, 0.2203], ["C", 0.8333, 0.5, 0.2203], ["C", 0.0, 0.8333, 0.2203], ["C", 0.0, 0.3333, 0.2203], ["H", 0.1667, 0.6667, 0.2424], ["H", 0.3333, 0.0, 0.2424], ["H", 0.1667, 0.1667, 0.2424], ["H", 0.3333, 0.5, 0.2424], ["H", 0.5, 0.8333, 0.2424], ["H", 0.5, 0.3333, 0.2424], ["H", 0.6667, 0.6667, 0.2424], ["H", 0.8333, 0.0, 0.2424], ["H", 0.6667, 0.1667, 0.2424], ["H", 0.8333, 0.5, 0.2424], ["H", 0.0, 0.8333, 0.2424], ["H", 0.0, 0.3333, 0.2424], ["Si", 0.4048, 0.5691, 0.8914], ["Si", 0.2017, 0.3062, 0.8525], ["O", 0.6686, 0.8159, 0.8268], ["O", 0.2473, 0.5332, 0.6584], ["O", 0.9912, 0.0619, 0.749], ["O", 0.6527, 0.9338, 0.686], ["O", 0.6532, 0.9236, 0.7811], ["O", 0.377, 0.7438, 0.694], ["O", 0.5249, 0.3146, 0.7648], ["O", 0.7143, 0.4434, 0.9096], ["Si", 0.3635, 0.4361, 0.946], ["Zn", 0.6726, 0.2598, 0.8872], ["O", 0.4654, 0.0247, 0.7008], ["Zn", 0.7078, 0.0935, 0.9325], ["O", 0.093, 0.7113, 0.7461], ["O", 0.844, 0.6446, 0.6955], ["Zn", 0.4043, 0.9162, 0.9024], ["O", 0.2172, 0.8126, 0.9167], ["O", 0.827, 0.6418, 0.5969], ["O", 0.5441, 0.8736, 0.9233], ["O", 0.8032, 0.9142, 0.6442], ["Si", 0.6093, 0.0051, 0.7578], ["O", 0.7665, 0.1833, 0.8678], ["O", 0.537, 0.876, 0.7349], ["O", 0.7513, 0.1452, 0.7461], ["O", 0.9704, 0.3305, 0.6422], ["O", 0.3673, 0.3458, 0.6577], ["Zn", 0.631, 0.8248, 0.8671], ["O", 0.4868, 0.6453, 0.7861], ["O", 0.6477, 0.8332, 0.5955], ["O", 0.686, 0.6933, 0.7273], ["Si", 0.0971, 0.5617, 0.7437], ["O", 0.3558, 0.6849, 0.5981], ["O", 0.3494, 0.484, 0.7034], ["O", 0.8288, 0.972, 0.8665], ["O", 0.3485, 0.5422, 0.9235], ["O", 0.6682, 0.3299, 0.9665], ["Si", 0.3291, 0.1335, 0.8783], ["O", 0.3039, 0.2227, 0.7091], ["O", 0.1733, 0.841, 0.5993], ["Zn", 0.2922, 0.999, 0.6878], ["Zn", 0.9886, 0.1403, 0.9446], ["O", 0.5617, 0.5697, 0.891], ["O", 0.5202, 0.8076, 0.6412], ["O", 0.6362, 0.6836, 0.6727], ["O", 0.494, 0.0485, 0.7689], ["Zn", 0.189, 0.9683, 0.9381], ["O", 0.2438, 0.1714, 0.853], ["O", 0.9534, 0.2391, 0.784], ["Si", 0.0489, 0.1624, 0.776], ["O", 0.4755, 0.4931, 0.6005], ["O", 0.0991, 0.9286, 0.6988], ["O", 0.499, 0.9706, 0.5983], ["Zn", 0.3807, 0.9591, 0.8307], ["O", 0.3027, 0.0108, 0.6466], ["O", 0.2172, 0.2896, 0.7696], ["Zn", 0.2827, 0.4792, 0.7905], ["O", 0.491, 0.5172, 0.9681], ["Zn", 0.0945, 0.0754, 0.7184], ["Si", 0.5579, 0.4243, 0.9023], ["Si", 0.3949, 0.3707, 0.6904], ["O", 0.0184, 0.0084, 0.9644], ["O", 0.2396, 0.0944, 0.9061], ["Si", 0.6546, 0.8345, 0.6612], ["O", 0.1986, 0.8874, 0.8094], ["O", 0.2372, 0.3791, 0.8235], ["O", 0.2068, 0.3441, 0.963], ["Si", 0.8819, 0.1383, 0.8778], ["Zn", 0.1557, 0.6796, 0.9452], ["O", 0.9737, 0.5031, 0.5972], ["Zn", 0.8727, 0.9725, 0.8272], ["Zn", 0.3606, 0.2783, 0.7477], ["O", 0.3736, 0.0152, 0.8679], ["O", 0.4372, 0.7165, 0.8767], ["Zn", 0.2237, 0.7645, 0.7866], ["O", 0.1339, 0.727, 0.6502], ["O", 0.8681, 0.1666, 0.5976], ["Si", 0.0045, 0.251, 0.619], ["Si", 0.2732, 0.5717, 0.6908], ["O", 0.8353, 0.1612, 0.9645], ["O", 0.1669, 0.8381, 0.9679], ["Zn", 0.355, 0.2046, 0.6334], ["Si", 0.5059, 0.9019, 0.7023], ["Si", 0.173, 0.8689, 0.632], ["O", 0.6434, 0.83, 0.9681], ["O", 0.0378, 0.0666, 0.8038], ["Si", 0.5498, 0.7965, 0.804], ["O", 0.0334, 0.2311, 0.8613], ["O", 0.1524, 0.3511, 0.5994], ["Si", 0.5063, 0.8289, 0.6088], ["O", 0.5046, 0.981, 0.9681], ["O", 0.5619, 0.1273, 0.9165], ["Zn", 0.8125, 0.5035, 0.9468], ["O", 0.7237, 0.2761, 0.7888], ["O", 0.5653, 0.442, 0.6982], ["O", 0.8383, 0.5088, 0.6422], ["O", 0.331, 0.1503, 0.9663], ["Zn", 0.4965, 0.1966, 0.9458], ["O", 0.894, 0.1438, 0.9113], ["O", 0.9384, 0.4252, 0.7508], ["O", 0.417, 0.8159, 0.8137], ["Zn", 0.9282, 0.6884, 0.6605], ["Si", 0.6802, 0.6155, 0.6992], ["Zn", 0.998, 0.7595, 0.7205], ["Si", 0.9516, 0.9699, 0.6278], ["Zn", 0.5693, 0.709, 0.7515], ["O", 0.6846, 0.3523, 0.5977], ["Si", 0.8437, 0.2776, 0.7678], ["O", 0.4381, 0.3602, 0.9273], ["O", 0.0014, 0.5139, 0.9636], ["O", 0.2907, 0.4195, 0.8768], ["Zn", 0.0662, 0.5285, 0.6427], ["Zn", 0.2274, 0.0784, 0.8139], ["O", 0.0502, 0.1404, 0.634], ["Si", 0.5458, 0.2075, 0.7847], ["O", 0.491, 0.2908, 0.8796], ["O", 0.1392, 0.534, 0.7124], ["O", 0.0224, 0.8763, 0.6396], ["O", 0.2116, 0.59, 0.7689], ["Si", 0.8239, 0.4978, 0.6098], ["O", 0.8291, 0.664, 0.9657], ["O", 0.9533, 0.955, 0.5953], ["O", 0.3197, 0.1575, 0.5977], ["Si", 0.507, 0.8371, 0.9551], ["O", 0.4487, 0.1619, 0.8123], ["O", 0.3531, 0.6977, 0.9669], ["Zn", 0.347, 0.4862, 0.6286]]}, "definitions": "The barrier for holes is the channel's valence edge less the insulator's, and that for electrons is the insulator's conduction edge less the channel's. By our own rule, the glass's valence edge passes over one filled level for every 20 anions, which in oxides usually puts it 0.2 to 0.7 eV under the highest, and with nitrogen can put it further. Its conduction edge passes over up to as many empty levels that are spread over fewer than ten atoms.", "run_times": ["r²SCAN and HSE06 on the channel's crystal (8 atoms): 8 s on 16 vCPUs (Intel Xeon).", "melt, quench and vibrations of the glass with PET-MAD, 6 runs (125 atoms): 3,108 to 3,259 s each on 4 vCPUs (AMD EPYC).", "r²SCAN relaxation of the glass in the DFT code, 6 runs (125 atoms): 172 to 608 s each on 16 vCPUs (AMD EPYC, Intel Xeon).", "levels of the glass in the DFT code, once with HSE06 and twice with dielectric-dependent PBE0, 6 runs (125 atoms): 510 to 662 s each on 16 vCPUs (AMD EPYC, Intel Xeon).", "melt and quench of the insulator on the channel with PET-MAD, 10 runs (295 atoms): 763 to 2,133 s each on 16 vCPUs (AMD EPYC, Intel Xeon).", "r²SCAN relaxation of the stack in the DFT code, 10 runs (391 atoms): 216 to 434 s each on 16 vCPUs (Intel Xeon)."]}